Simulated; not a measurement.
{"formula": "CuGe3Se4", "space_group": "Pmn2_1", "property": "Bader charges", "method": {"name": "r²SCAN, with Bader's analysis of the density", "program": "our DFT code", "known_error": "In our tests on over 100 crystals, our DFT code's and VASP's mean charges of an element differed by 0.01 e in the median, and by about 0.3 e at most, in perchlorates, where our DFT code's match a calculation with all the electrons."}, "notes": ["Sites are numbered by element in the order of the structure's list, and are given only where an element's atoms differ by 0.05 e or more.", "A Bader charge is not an oxidation state: in a salt it's usually smaller, and in an alloy it also counts how the atoms share the space.", "Our own script averages the atoms' charges, and gives any maximum of the density on a bond between two like atoms of a non-metal or metalloid to those atoms.", "Electrons between the atoms, as in an electride, count as an atom's unless the density has a maximum there."], "values": {"mean_charges_e": {"Cu": 0.44, "Ge": 0.71, "Se": -0.64}, "charges_of_unlike_sites_e": {"Se1": -0.61, "Se2": -0.61, "Se3": -0.68}, "mean_basin_volumes_Å3": {"Cu": 14.9, "Ge": 19.4, "Se": 27.6}}, "structure": {"cell": {"a": 10.267, "b": 6.008, "c": 5.955}, "sites": [["Cu", "2a", 0, 0.1753, 0], ["Ge", "2a", 0, 0.799, 0.455], ["Ge", "4b", 0.2504, 0.2998, 0.4666], ["Se", "2a", 0, 0.2318, 0.3969], ["Se", "2a", 0, 0.7893, 0.8929], ["Se", "4b", 0.2279, 0.2912, 0.8916]], "relaxed_in": "r²SCAN", "starting_structure": "a calculated one from the Alexandria database"}, "ground_state": {"method": "r²SCAN", "program": "our DFT code", "energy_above_hull_meV_per_atom": 124, "magnetic_order": "none"}, "run_times": {"this_property": ["Our DFT code, r²SCAN single point with Bader charges (16 atoms, 240 k-points): 35 s on 16 vCPUs (AMD EPYC)."]}}